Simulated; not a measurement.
{"formula": "CaZn2Sb2", "space_group": "P-3m1", "property": "dielectric response", "method": {"name": "r²SCAN perturbation theory for the field, and r²SCAN+rVV10 finite displacements for the vibrations, at 0 K", "program": "dft", "known_error": "In our tests against measurements, in r²SCAN, electronic permittivities were typically 5% off (81 crystals)."}, "notes": ["The remaining notes are on the crystal's structure and ground state.", "With spin–orbit coupling a gap in r²SCAN+rVV10 is usually too narrow, so it needn't be nearer the real one than the gap without."], "caution": "Some of these results are doubtful; see the notes after them.", "values": {"static_permittivity": null, "electronic_permittivity": null, "ionic_permittivity": null, "refractive_index": null, "principal_refractive_indices": null, "birefringence": null, "reflectance_below_the_gap": null, "electronic_polarisability_Å3_per_formula_unit": null, "static_permittivity_tensor": null, "electronic_permittivity_tensor": null, "born_charges_e": null, "infrared_active_frequencies_cm-1": null, "permittivity_that_each_adds": null, "other_optical_frequencies_cm-1": null, "highest_polar_longitudinal_frequency_cm-1": null}, "structure": {"cell": {"a": 4.42, "c": 7.413}, "sites": [["Ca", "1a", 0, 0, 0], ["Zn", "2d", "1/3", "2/3", 0.3684], ["Sb", "2d", "1/3", "2/3", 0.7422]], "relaxed_in": "r²SCAN+rVV10", "starting_structure": "a measured one from the Crystallography Open Database"}, "ground_state": {"method": "r²SCAN+rVV10", "program": "dft", "energy_above_hull_meV_per_atom": 0, "magnetic_order": "none"}, "notes_on_the_results": {"notes": ["The numbers that follow are only as calculated, and are too unsure to count as results. In r²SCAN+rVV10 the least direct gap is only 0.16 eV, which is too small for us to rely on the response to a field.", "Electronic permittivity ε∞, with the ions held: 14.56 in the plane of a and b and 12.55 along c, with a mean of 13.89. Well below the gap and above the vibrations, the mean gives a refractive index of 3.727, and the birefringence is 0.272, with the lower index for a field along c. The least direct gap is only 0.16 eV in r²SCAN, whose gaps are usually too narrow, so the electronic permittivity and the figures that follow from it may be too large. In our tests r²SCAN's ε∞ was 7% above measurement in GaAs, but 29% in Cu₂O, whose band edge has d states.", "Born charges in e, as means over directions: Ca +2.79 (principal values +2.39, +2.39 and +3.59), Zn +1.95 (principal values +1.63, +2.10 and +2.10), Sb −3.34.", "Static permittivity, with the ions free and the cell held: 20.7 in the plane of a and b and 23.0 along c, with a mean of 21.5. Of the 7.60 that the ions add to the mean permittivity, 4.00 comes from the vibration at 171 cm⁻¹ (kinetic energy 41% Sb, 39% Zn and 21% Ca) and 3.02 from that at 142 cm⁻¹ (46% Zn, 41% Sb and 13% Ca). The lowest vibration that adds 0.1 or more is at 138 cm⁻¹ (70% Ca and 30% Zn), and adds 0.11. The polar vibrations' mean frequency, weighted by what each adds and taken over inverse squares, is 158 cm⁻¹.", "Optical vibrations at Γ, without the longitudinal shift, in cm⁻¹: 44 (×2), 101, 138* (×2), 142*, 144, 171* (×2), 173 (×2), 191*. Those marked * are infrared-active. The lowest optical vibration's kinetic energy is 62% Sb and 38% Zn, and the highest one's 77% Ca and 23% Zn. With the field that a long polar wave brings, the highest frequency in any direction is 215 cm⁻¹, and that vibration's kinetic energy is 87% Ca and 13% Sb.", "Spin–orbit coupling closes the gap in r²SCAN+rVV10, so these values, which leave it out, may be far off.", "The remaining notes are on the crystal's structure and ground state.", "In r²SCAN+rVV10, a gap as narrow as this crystal's is often half the real one, or less."]}, "run_times": {"this_property": ["r²SCAN+rVV10 finite-difference Γ-point phonons with their ground state (5 atoms, 375 k-points): 20 s on 16 vCPUs (AMD EPYC).", "r²SCAN DFPT permittivity and Born charges with their ground state (5 atoms, 375 k-points, 1,458-point k-mesh for the density and further k-points of its own for the field's response): 40 s on 16 vCPUs (AMD EPYC).", "Together these used 16 vCPU-minutes."]}}